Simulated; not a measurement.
{"material": "P6₃/mmc TiSe(10-10) on Pm-3m NiAl(110)", "family": "joints between two conductors", "design": {"substrate": "NiAl", "film": "TiSe", "fit": 1}, "method": "One abrupt interface between two stoichiometric slabs in vacuum, at 0 K, with the film strained to the substrate. Indices are on the axes of each space group's standard setting. Each crystal was relaxed beforehand in r²SCAN+rVV10 in VASP. The learned potential PET-MAD ranked its faces and endings, and with D3 chose the arrangement, and but for magnetic metals and some other magnets set the film's thinning and inner displacements and each slab's far face, which DFT holds as they are. r²SCAN+rVV10 in our DFT code (PAW, 480 eV, dipole correction) relaxed up to 6 Å on each side of the interface, and the same atoms of each slab alone, for up to three pairs of endings. The values are those of the pair with the highest work of separation less the cost of its two cuts, which is the potential's less what the bare slabs gain in DFT.", "check_against_measurements": {"summary": "The works were compared with published values for 30 pairs. The 6 pairs of solid elements, whose values rest on estimated surface energies, were 0.27 J/m² off (root mean square), but the 24 of a metal on a carbide, nitride or boride, mostly measured as liquid drops and then raised by 28% (the median by which the solid metals' calculated surface energies exceed their liquids' measured surface tensions), were 1.3 J/m² too high on average, and their differences hardly beat predicting none (1.15 against 1.26 J/m²). The work functions of 41 faces, nearly all of elements, were 0.31 eV off, and 0.11 eV too low on average. Works between other compounds, and the distance, are unchecked. About a fifth of the library was added after this comparison: most of its magnets, ordered alloys and semimetals, every crystal of over 24 atoms, and those with Pr, Nd or a noble gas.", "properties": {"work of separation": {"bar": "missed, with an error in a change of 1.18 J/m², against a bar of 0.45 and 1.44 for predicting no change", "least_change_taken_as_resolved": "1.45 J/m²"}, "contact potential": {"bar": "missed, with an error in a change of 0.41 eV, against a bar of 0.30 and 0.82 for predicting no change", "least_change_taken_as_resolved": "0.45 eV"}}}, "warnings": ["Nothing tests how far the two crystals would react in time, or whether this interface could be grown. Other faces, endings or oxygen contents can give very different values."], "caution": "Some of these results are doubtful; see the notes after them.", "substrate": {"formula": "NiAl", "space_group": "Pm-3m", "lattice_lengths_A": [2.857, 2.857, 2.857], "face": "(110)", "cells_in_the_ending": 1, "outer_planes_before_relaxing": "NiAl, NiAl at 2.0 Å", "on_the_relaxed_bare_face": "each element's outermost atom lies at a depth of 0.0 Å for Al and 0.2 Å for Ni", "bare_work_function_eV": 4.92}, "film": {"formula": "TiSe", "space_group": "P6_3/mmc", "lattice_lengths_A": [3.415, 3.415, 6.753], "face": "(10-10)", "cells_in_the_ending": 1, "outer_planes_before_relaxing": "Se, Ti₂ at 1.0 Å, Se at 2.0 Å, Se at 3.0 Å", "on_the_relaxed_bare_face": "each element's outermost atom lies at a depth of 0.0 Å for Se and 1.2 Å for Ti", "note": "The lattice lengths are the unstrained crystal's, and the bare levels the strained film's.", "bare_work_function_eV": 3.92}, "fit": "3 cells of TiSe(10-10) on 6 of NiAl(110), with [0001] along [1-12], in 69.3 Å² and 120 atoms; the film is strained by +3.6% and −3.4% in the plane and −0.1% along its normal", "values": {"work_of_separation_J_per_m2": 1.31, "shortest_distance_across_A": 2.35, "contact_potential_eV": -1.01}, "standard_errors": {}, "definitions": {"work_of_separation_J_per_m2": "The energy to part the interface into two relaxed slabs, with the film still strained.", "shortest_distance_across_A": "The shortest distance between an atom of the substrate and one of the film.", "contact_potential_eV": "The film's work function less the substrate's, on the bare faces that join."}, "search": ["the learned potential PET-MAD, with D3's dispersion, relaxed 32 placings, and has a work of separation of 1.48 J/m² for this one", "NiAl ends, before relaxing and in one cell of its face, in NiAl, NiAl at 2.0 Å", "TiSe ends, before relaxing and in one cell of its face, in Se, Ti₂ at 1.0 Å, Se at 2.0 Å, Se at 3.0 Å"], "other_endings": [], "bonding": "shortest distance across 2.35 Å (Se–Ni, the film's atom first); contacts within 1.17 times their covalent radii and 0.7 Å of both atoms' shortest: Se–Ni 5.8 per nm² at 2.35–2.40 Å, Se–Al 5.8 per nm² at 2.49–2.81 Å, Ti–Ni 8.7 per nm² at 2.83–3.01 Å, Ti–Al 11.5 per nm² at 2.99–3.14 Å", "structure": {"cell_A": [[5.714, 4.041, 0.0], [-5.714, 8.082, 0.0], [0.0, 0.0, 35.84]], "symbols": "Ni Al Ni Al Ni Al Ni Al Ni Al Ni Al Ni Al Ni Al Ni Al Ni Al Ni Al Ni Al Ni Al Ni Al Ni Al Ni Al Ni Al Ni Al Ni Al Ni Al Ni Al Ni Al Ni Al Ni Al Ni Al Ni Al Ni Al Ni Al Ni Al Ni Al Ni Al Ni Al Ni Al Ni Al Ni Al Ni Al Se Ti Ti Se Se Ti Ti Se Se Ti Ti Se Se Ti Ti Se Se Ti Ti Se Se Ti Ti Se Se Ti Ti Se Se Ti Ti Se Se Ti Ti Se Se Ti Ti Se Se Ti Ti Se Se Ti Ti Se", "substrate_atoms": 72, "positions_from_the_learned_potential_A": [[-2.86, 6.06, 6.76], [-1.43, 4.04, 6.62], [2.86, 8.08, 8.73], [-1.43, 6.06, 8.68], [-2.86, 6.06, 10.7], [-1.43, 4.04, 10.71], [-2.85, 4.05, 12.72], [-1.43, 6.07, 12.72], [-2.91, 6.11, 14.69], [-1.48, 4.04, 14.75], [2.81, 8.13, 17.0], [-1.5, 6.03, 16.61], [2.86, 2.02, 6.76], [-1.43, 8.09, 6.62], [-2.86, 8.08, 8.73], [-1.43, 10.1, 8.68], [-2.86, 10.1, 10.7], [-1.43, 8.08, 10.71], [-2.87, 8.1, 12.71], [-1.42, 10.1, 12.73], [2.84, 2.03, 14.75], [-1.43, 8.08, 14.69], [-2.94, 8.06, 16.64], [-1.36, 10.13, 16.61], [0.0, 2.02, 6.76], [-4.29, 8.09, 6.62], [5.71, 4.04, 8.73], [1.43, 2.02, 8.68], [0.0, 2.02, 10.7], [-4.29, 8.08, 10.71], [-0.0, 12.11, 12.72], [1.42, 2.03, 12.72], [-0.05, 2.05, 14.72], [-4.34, 8.08, 14.74], [-5.67, 8.03, 16.96], [1.32, 1.97, 16.67], [0.0, 6.06, 6.76], [1.43, 4.04, 6.62], [-0.0, 4.04, 8.73], [1.43, 6.06, 8.68], [0.0, 6.06, 10.7], [1.43, 4.04, 10.71], [-0.01, 4.05, 12.72], [1.44, 6.06, 12.72], [0.02, 6.06, 14.75], [1.43, 4.04, 14.73], [-0.07, 4.03, 16.66], [1.53, 6.12, 16.67], [0.0, 10.1, 6.76], [1.43, 8.09, 6.62], [-0.0, 8.08, 8.73], [1.43, 10.1, 8.68], [0.0, 10.1, 10.7], [1.43, 8.08, 10.71], [0.01, 8.07, 12.71], [1.43, 10.1, 12.69], [0.06, 10.06, 14.7], [1.48, 8.08, 14.74], [0.08, 8.1, 16.63], [-4.28, 6.06, 16.96], [2.86, 6.06, 6.76], [4.29, 4.04, 6.62], [2.86, 4.04, 8.73], [4.28, 6.06, 8.68], [2.86, 6.06, 10.7], [4.29, 4.04, 10.71], [2.86, 4.03, 12.72], [-1.43, 2.02, 12.7], [2.91, 6.02, 14.72], [4.34, 4.04, 14.75], [2.92, 4.05, 16.66], [-1.43, 2.02, 16.86], [-5.25, 7.44, 29.22], [3.95, 3.84, 27.93], [0.78, 1.6, 27.93], [1.41, 4.07, 27.38], [-0.49, 0.7, 26.07], [2.81, 5.05, 25.28], [0.02, 3.08, 25.28], [2.37, 2.72, 24.25], [-5.23, 7.45, 23.29], [3.8, 3.71, 22.32], [0.91, 1.72, 22.29], [1.41, 4.07, 21.32], [5.18, 4.7, 20.35], [-0.91, 10.43, 19.47], [-3.9, 8.45, 19.24], [2.52, 2.87, 18.62], [-1.44, 2.05, 29.22], [2.05, 6.54, 27.93], [-1.13, 4.29, 27.93], [-0.49, 6.76, 27.38], [-2.4, 3.39, 26.07], [0.9, 7.74, 25.28], [-1.88, 5.78, 25.28], [0.46, 5.41, 24.25], [4.27, 6.08, 23.29], [1.91, 6.42, 22.28], [-0.98, 4.42, 22.33], [-0.47, 6.79, 21.31], [-2.35, 3.44, 20.35], [2.81, 5.25, 19.32], [0.01, 2.88, 19.32], [0.28, 5.25, 18.62], [-3.35, 4.74, 29.22], [0.15, 9.23, 27.93], [-3.03, 6.98, 27.93], [-2.4, 9.45, 27.38], [-4.3, 6.09, 26.07], [-1.0, 10.44, 25.28], [-3.79, 8.47, 25.28], [-1.44, 8.11, 24.25], [2.34, 8.77, 23.28], [-0.04, 9.16, 22.31], [-2.85, 7.06, 22.31], [-2.43, 9.42, 21.31], [1.4, 10.12, 20.34], [1.03, 7.74, 19.24], [-2.0, 5.81, 19.46], [-1.43, 8.12, 18.46]], "relaxed_positions_A": [[-2.86, 6.06, 6.76], [-1.43, 4.04, 6.62], [2.86, 8.08, 8.73], [-1.43, 6.06, 8.68], [-2.86, 6.06, 10.7], [-1.43, 4.04, 10.71], [-2.85, 4.05, 12.73], [-1.43, 6.07, 12.74], [-2.92, 6.11, 14.73], [-1.47, 4.04, 14.78], [2.78, 8.13, 16.92], [-1.49, 6.02, 16.65], [2.86, 2.02, 6.76], [-1.43, 8.09, 6.62], [-2.86, 8.08, 8.73], [-1.43, 10.1, 8.68], [-2.86, 10.1, 10.7], [-1.43, 8.08, 10.71], [-2.87, 8.09, 12.73], [-1.43, 10.1, 12.74], [2.84, 2.03, 14.78], [-1.43, 8.08, 14.72], [-2.91, 8.05, 16.69], [-1.36, 10.14, 16.65], [0.0, 2.02, 6.76], [-4.29, 8.09, 6.62], [5.71, 4.04, 8.73], [1.43, 2.02, 8.68], [0.0, 2.02, 10.7], [-4.29, 8.08, 10.71], [-0.01, 12.11, 12.73], [1.41, 2.02, 12.74], [-0.05, 2.04, 14.76], [-4.33, 8.09, 14.76], [-5.64, 8.03, 16.91], [1.33, 1.97, 16.72], [0.0, 6.06, 6.76], [1.43, 4.04, 6.62], [-0.0, 4.04, 8.73], [1.43, 6.06, 8.68], [0.0, 6.06, 10.7], [1.43, 4.04, 10.71], [-0.01, 4.06, 12.74], [1.45, 6.06, 12.74], [0.02, 6.06, 14.78], [1.43, 4.04, 14.76], [-0.06, 4.03, 16.7], [1.52, 6.11, 16.72], [0.0, 10.1, 6.76], [1.43, 8.09, 6.62], [-0.0, 8.08, 8.73], [1.43, 10.1, 8.68], [0.0, 10.1, 10.7], [1.43, 8.08, 10.71], [0.01, 8.07, 12.73], [1.43, 10.1, 12.71], [0.06, 10.06, 14.73], [1.48, 8.08, 14.76], [0.06, 8.1, 16.67], [-4.28, 6.06, 16.97], [2.86, 6.06, 6.76], [4.29, 4.04, 6.62], [2.86, 4.04, 8.73], [4.28, 6.06, 8.68], [2.86, 6.06, 10.7], [4.29, 4.04, 10.71], [2.87, 4.02, 12.74], [-1.43, 2.02, 12.72], [2.91, 6.03, 14.75], [4.33, 4.04, 14.77], [2.92, 4.05, 16.71], [-1.43, 2.02, 16.94], [-5.26, 7.44, 29.34], [3.95, 3.84, 28.05], [0.77, 1.6, 28.04], [1.4, 4.07, 27.5], [-0.5, 0.7, 26.19], [2.8, 5.05, 25.4], [0.01, 3.08, 25.39], [2.36, 2.72, 24.37], [-5.24, 7.44, 23.37], [3.81, 3.71, 22.37], [0.88, 1.71, 22.3], [1.4, 4.07, 21.45], [5.16, 4.7, 20.4], [-0.94, 10.39, 19.64], [-3.92, 8.48, 19.3], [2.53, 2.88, 18.7], [-1.45, 2.05, 29.34], [2.04, 6.54, 28.05], [-1.14, 4.29, 28.04], [-0.5, 6.76, 27.5], [-2.4, 3.39, 26.19], [0.89, 7.74, 25.4], [-1.89, 5.78, 25.39], [0.45, 5.41, 24.37], [4.26, 6.09, 23.37], [1.93, 6.43, 22.28], [-1.0, 4.42, 22.38], [-0.47, 6.79, 21.42], [-2.33, 3.46, 20.39], [2.74, 5.27, 19.45], [0.08, 2.87, 19.45], [0.27, 5.25, 18.69], [-3.35, 4.74, 29.34], [0.14, 9.23, 28.05], [-3.04, 6.98, 28.04], [-2.4, 9.45, 27.5], [-4.31, 6.09, 26.19], [-1.01, 10.44, 25.4], [-3.8, 8.47, 25.39], [-1.45, 8.11, 24.37], [2.33, 8.77, 23.36], [-0.04, 9.18, 22.31], [-2.86, 7.03, 22.3], [-2.44, 9.42, 21.43], [1.4, 10.12, 20.36], [1.04, 7.7, 19.29], [-2.0, 5.88, 19.59], [-1.42, 8.14, 18.56]], "largest_force_eV_per_A": 0.059}, "notes_on_the_results": {"warnings": ["The calculated cell of TiSe differs in shape from its measured one by over 5%, so the fit and the strains may not be the real crystal's."]}, "run_times": ["structure search with the learned potential PET-MAD and D3 (120 atoms): 129 s on 16 vCPUs (Intel Xeon).", "r²SCAN+rVV10 relaxation of a slab in our DFT code, 3 runs (48 to 120 atoms): 56 to 202 s each on 16 vCPUs (AMD EPYC, Intel Xeon).", "r²SCAN+rVV10 single point of a slab in our DFT code, 3 runs (48 to 120 atoms): 41 to 256 s each on 16 vCPUs (AMD EPYC, Intel Xeon)."]}